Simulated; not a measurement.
{"formula": "CuCrZrS4", "space_group": "Imma", "property": "band gap and magnetic moments under pressure", "method": {"name": "r²SCAN, from cells of slightly less and more volume with the shape and atoms relaxed, at 0 K", "program": "dft", "known_error": "In our tests of r²SCAN on nine mostly stiff crystals without moments, the gap's dE/d ln V was on average 1.0 eV from the measured one and its dE/dP 7 meV per GPa, though a soft crystal's error per GPa can be many times that, and those tests say nothing of a magnet's slopes."}, "notes": ["The remaining notes are on the crystal's structure and ground state.", "r²SCAN can choose the wrong magnetic order, or give one to a crystal that really has none."], "caution": "The crystal's structure or ground state is in some doubt; see the notes after the results.", "structure": {"cell": {"a": 7.245, "b": 7.204, "c": 10.112}, "sites": [["Cu", "4e", 0, 0.25, 0.6203], ["Cr", "4a", 0, 0, 0], ["Zr", "4c", 0.25, 0.25, 0.25], ["S", "8h", 0, -0.0006, 0.7581], ["S", "8i", 0.2291, 0.25, 0.9977]], "relaxed_in": "r²SCAN", "starting_structure": "a calculated one from the Materials Project"}, "values": {"gap_slope_with_pressure_meV_per_GPa": -24.6, "gap_slope_with_log_volume_eV": 2.21, "least_direct_gap_slope_with_log_volume_eV": 2.21, "log_moment_slope_with_log_volume": 0.43, "hydrostatic_bulk_modulus_GPa": 89.8}, "ground_state": {"method": "r²SCAN", "program": "dft", "energy_above_hull_meV_per_atom": 0, "band_gap_eV": 0.31, "magnetic_order": "antiferromagnetic"}, "notes_on_the_results": {"notes": ["With 1% less and more volume (steps of 0.01 in ln V), and the shape and atoms relaxed, in the same magnetic order, the pressure changes by +0.92 and −0.88 GPa, which is a bulk modulus of 89.8 GPa. Each 1% of volume changes a by 0.31%, b by 0.32% and c by 0.37%.", "The r²SCAN gap changes by −22 meV when squeezed and by +22 meV when stretched, so dE/d ln V is 2.21 eV and dE/dP is −24.6 meV per GPa.", "The gap stays direct, so the least direct gap has nearly the same slope.", "The integral of the spin density's size, which is 0.50 μB per atom, changes by −0.43% when squeezed and by +0.43% when stretched, so d ln m/d ln V is 0.43.", "The remaining notes are on the crystal's structure and ground state.", "Without a U, the gap in r²SCAN of a compound with moments on an open d shell can be several times too narrow."]}, "run_times": {"this_property": ["r²SCAN relaxation in a fixed cell, 6 runs (28 atoms, 72 k-points, spin-polarised): from 24 s (1 step) to 54 s (4 steps) on 16 vCPUs (AMD EPYC), summing to 3.9 min.", "r²SCAN single point with band energies, 3 runs (28 atoms, 72 k-points, bands at 33 k-points, spin-polarised): 26 to 33 s each on 16 vCPUs (AMD EPYC), summing to 88 s.", "Together these used 86 vCPU-minutes."]}}